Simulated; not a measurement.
{"formula": "LaScO3", "space_group": "Pnma", "property": "effective masses", "method": {"name": "r²SCAN without spin–orbit coupling or phonons, as the bare bands' conductivity masses, averaged over each edge's carriers at 300 K", "program": "The DFT code and BoltzTraP2 26.3.1", "known_error": "In our tests against HSE06 with spin–orbit coupling, r²SCAN's mean masses were 8% off for the electrons of 12 semiconductors and 13% off for the holes of nine, which were mostly too light."}, "notes": ["A carrier's mass is the harmonic mean over directions.", "The distance to the next band is the least at one k-point, among the states within 0.1 eV of the edge.", "The remaining notes are on the crystal's structure and ground state.", "The gap in r²SCAN is typically 20 to 30% too narrow, by our tests."], "values": {"electron_mass_mₑ": 1.5, "electron_masses_by_direction_mₑ": {"along a": 1.2, "along b": 1.3, "along c": 2.2}, "electron_density_of_states_mass_mₑ": 1.4, "effective_density_of_conduction_states_at_300_K_per_cm3": 4.3e+19, "conduction_bottom_at": "Γ", "distance_to_the_next_conduction_band_eV": 0.25, "hole_mass_mₑ": 2.5, "hole_masses_by_direction_mₑ": {"along a": 1.7, "along b": 2.6, "along c": 3.7}, "hole_density_of_states_mass_mₑ": 4.5, "effective_density_of_valence_states_at_300_K_per_cm3": 2.4e+20, "valence_top_at": "Γ", "distance_to_the_next_valence_band_eV": 0.0}, "structure": {"cell": {"a": 5.795, "b": 8.097, "c": 5.678}, "sites": [["La", "4c", 0.0439, 0.25, 0.4891], ["Sc", "4a", 0, 0, 0], ["O", "4c", 0.4678, 0.25, 0.5979], ["O", "8d", 0.2041, 0.5521, 0.7042]], "relaxed_in": "r²SCAN", "starting_structure": "a measured one from the Crystallography Open Database"}, "ground_state": {"method": "r²SCAN", "program": "dft", "energy_above_hull_meV_per_atom": 0, "magnetic_order": "none"}, "run_times": {"this_property": ["r²SCAN single point with band energies, 5 runs (20 atoms, 36 k-points): from 5 s (bands at 45 k-points) to 33 s (bands at 244 k-points) on 16 vCPUs, summing to 1.9 min.", "r²SCAN single point with band energies (20 atoms, 36 k-points, bands at 9 k-points): 7 s on 4 vCPUs (AMD EPYC).", "BoltzTraP2, band interpolation and Boltzmann transport (20 atoms, 9 bands, 529 irreducible k-points): 18 s on 4 vCPUs (AMD EPYC).", "Together these used 31 vCPU-minutes."]}}